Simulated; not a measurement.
{"material": "amorphous Y₀.₇Ta₀.₃O₁.₈ on GaN", "family": "amorphous insulators on GaN and silicon carbide", "design": {"channel": "GaN", "host": "Y", "guest": "Ta", "share": 0.3, "nitrogen": 0}, "what": "one periodic stack of amorphous Y₀.₇Ta₀.₃O₁.₈ and GaN(0001), with two interfaces", "formula": "Ga120Ta11Y25H18N120O74", "method": "Quenched from the melt with the learned potential PET-MAD, and partly relaxed in r²SCAN with the channel's inner planes held. The barriers use this stack's line-up, HSE06 edges for the channel, and dielectric-dependent PBE0 edges for the vibrating glass. The channel is two mirrored halves, whose backs are capped with hydrogen and face each other across a gap.", "check_against_measurements": {"summary": "Barriers for holes were compared with 18 photoemission values from three groups, mostly of simple oxides on GaN. A change of insulator within one group's values was 0.63 eV off, against 1.03 eV for predicting no change, but among the metal oxides alone it was hardly better than predicting no change. Barriers for electrons failed the same check (1.6 eV off, no better than no change), and oxynitrides, the interface's own dipole and the other properties are unchecked.", "properties": {"barrier for holes": {"bar": "missed, with an error in a change of 0.63 eV, where 0.5 was allowed and predicting no change gives 1.03", "least_change_taken_as_resolved": "0.65 eV"}}, "failed": {"barrier for electrons": "an error in a change of 1.63 eV, against a bar of 0.50 and 1.60 for predicting no change"}}, "known_limit": "Against 12 measured cases on GaN and SiC, ten of this method's conduction edges were within about 0.8 eV, as often high as low. MgO's was about 3 eV too low, and that of an oxide of Al and Ti 1.5 eV too high. So a change in the barrier for electrons between insulators was no better than predicting none.", "caveats": ["By our own rule, a cell is partly crystallised if its cations' strongest Bragg peak is over half a perfect crystal's. Glassy ones have 0.15 to 0.4 of it, and some lie between.", "The hybrid's gaps of these glasses can miss those of real films by about 2 eV either way. Silica's is 9.9 eV against a measured 8.9 (Afanas'ev and Stesmans, 2000), and MgO's barriers on GaN are 2.3 eV for holes and 0.1 for electrons, against a measured 1.2 and 2.8 (Supardan and colleagues, 2019)."], "quench_ps": 13.8, "partly_crystallised": false, "strongest_bragg_peak_of_the_cations": 0.395, "barriers_ev": {"electrons": 1.579, "holes": 1.142}, "r2scan_gap_at_one_k_point_ev": 2.263, "largest_force_left_ev_angstrom": 0.074, "structure_from_learned_potential": {"lattice_angstrom": [[9.567, 5.524, 0.0], [-9.567, 5.524, 0.0], [0.0, 0.0, 45.462]], "sites_fractional": [["Ga", 0.0031, 0.5014, 0.6164], ["Ga", 0.1697, 0.8348, 0.62], ["Ga", 0.0046, 0.0024, 0.6178], ["Ga", 0.1693, 0.3319, 0.6162], ["Ga", 0.3341, 0.665, 0.6159], ["Ga", 0.334, 0.1656, 0.6157], ["Ga", 0.501, 0.4985, 0.6161], ["Ga", 0.6675, 0.8329, 0.6169], ["Ga", 0.5017, 0.9999, 0.6164], ["Ga", 0.6667, 0.3333, 0.615], ["Ga", 0.8346, 0.6682, 0.6175], ["Ga", 0.8348, 0.1661, 0.6142], ["N", 0.169, 0.6695, 0.6035], ["N", 0.3341, 0.9989, 0.6032], ["N", 0.1681, 0.1661, 0.6023], ["N", 0.3343, 0.4984, 0.6026], ["N", 0.5005, 0.8319, 0.6027], ["N", 0.4992, 0.3319, 0.6018], ["N", 0.6679, 0.6665, 0.603], ["N", 0.8364, 0.9977, 0.6028], ["N", 0.6673, 0.1668, 0.602], ["N", 0.8354, 0.502, 0.603], ["N", 0.0027, 0.8341, 0.6041], ["N", 0.0039, 0.3347, 0.6024], ["Ga", 0.167, 0.6678, 0.5604], ["Ga", 0.3329, 0.9993, 0.5603], ["Ga", 0.1666, 0.1663, 0.5597], ["Ga", 0.3334, 0.4996, 0.5598], ["Ga", 0.5002, 0.8331, 0.5599], ["Ga", 0.4996, 0.3331, 0.5594], ["Ga", 0.6672, 0.6667, 0.5601], ["Ga", 0.8341, 0.999, 0.5599], ["Ga", 0.6663, 0.1666, 0.5594], ["Ga", 0.8338, 0.5007, 0.56], ["Ga", 0.0008, 0.8336, 0.5608], ["Ga", 0.001, 0.3339, 0.5596], ["N", 0.0, 0.5, 0.546], ["N", 0.1667, 0.8333, 0.546], ["N", 0.0, 0.0, 0.546], ["N", 0.1667, 0.3333, 0.546], ["N", 0.3333, 0.6667, 0.546], ["N", 0.3333, 0.1667, 0.546], ["N", 0.5, 0.5, 0.546], ["N", 0.6667, 0.8333, 0.546], ["N", 0.5, 0.0, 0.546], ["N", 0.6667, 0.3333, 0.546], ["N", 0.8333, 0.6667, 0.546], ["N", 0.8333, 0.1667, 0.546], ["Ga", 0.0, 0.5, 0.5029], ["Ga", 0.1667, 0.8333, 0.5029], ["Ga", 0.0, 0.0, 0.5029], ["Ga", 0.1667, 0.3333, 0.5029], ["Ga", 0.3333, 0.6667, 0.5029], ["Ga", 0.3333, 0.1667, 0.5029], ["Ga", 0.5, 0.5, 0.5029], ["Ga", 0.6667, 0.8333, 0.5029], ["Ga", 0.5, 0.0, 0.5029], ["Ga", 0.6667, 0.3333, 0.5029], ["Ga", 0.8333, 0.6667, 0.5029], ["Ga", 0.8333, 0.1667, 0.5029], ["N", 0.1667, 0.6667, 0.4888], ["N", 0.3333, 1.0, 0.4888], ["N", 0.1667, 0.1667, 0.4888], ["N", 0.3333, 0.5, 0.4888], ["N", 0.5, 0.8333, 0.4888], ["N", 0.5, 0.3333, 0.4888], ["N", 0.6667, 0.6667, 0.4888], ["N", 0.8333, 1.0, 0.4888], ["N", 0.6667, 0.1667, 0.4888], ["N", 0.8333, 0.5, 0.4888], ["N", 0.0, 0.8333, 0.4888], ["N", 1.0, 0.3333, 0.4888], ["Ga", 0.1667, 0.6667, 0.4458], ["Ga", 0.3333, 1.0, 0.4458], ["Ga", 0.1667, 0.1667, 0.4458], ["Ga", 0.3333, 0.5, 0.4458], ["Ga", 0.5, 0.8333, 0.4458], ["Ga", 0.5, 0.3333, 0.4458], ["Ga", 0.6667, 0.6667, 0.4458], ["Ga", 0.8333, 1.0, 0.4458], ["Ga", 0.6667, 0.1667, 0.4458], ["Ga", 0.8333, 0.5, 0.4458], ["Ga", 0.0, 0.8333, 0.4458], ["Ga", 1.0, 0.3333, 0.4458], ["N", 0.0, 0.5, 0.4317], ["N", 0.1667, 0.8333, 0.4317], ["N", 0.0, 0.0, 0.4317], ["N", 0.1667, 0.3333, 0.4317], ["N", 0.3333, 0.6667, 0.4317], ["N", 0.3333, 0.1667, 0.4317], ["N", 0.5, 0.5, 0.4317], ["N", 0.6667, 0.8333, 0.4317], ["N", 0.5, 0.0, 0.4317], ["N", 0.6667, 0.3333, 0.4317], ["N", 0.8333, 0.6667, 0.4317], ["N", 0.8333, 0.1667, 0.4317], ["Ga", 0.0, 0.5, 0.3887], ["Ga", 0.1667, 0.8333, 0.3887], ["Ga", 0.0, 0.0, 0.3887], ["Ga", 0.1667, 0.3333, 0.3887], ["Ga", 0.3333, 0.6667, 0.3887], ["Ga", 0.3333, 0.1667, 0.3887], ["Ga", 0.5, 0.5, 0.3887], ["Ga", 0.6667, 0.8333, 0.3887], ["Ga", 0.5, 0.0, 0.3887], ["Ga", 0.6667, 0.3333, 0.3887], ["Ga", 0.8333, 0.6667, 0.3887], ["Ga", 0.8333, 0.1667, 0.3887], ["N", 0.1667, 0.6667, 0.3746], ["N", 0.3333, 1.0, 0.3746], ["N", 0.1667, 0.1667, 0.3746], ["N", 0.3333, 0.5, 0.3746], ["N", 0.5, 0.8333, 0.3746], ["N", 0.5, 0.3333, 0.3746], ["N", 0.6667, 0.6667, 0.3746], ["N", 0.8333, 1.0, 0.3746], ["N", 0.6667, 0.1667, 0.3746], ["N", 0.8333, 0.5, 0.3746], ["N", 0.0, 0.8333, 0.3746], ["N", 1.0, 0.3333, 0.3746], ["H", 0.3333, 1.0, 0.3521], ["H", 0.1667, 0.1667, 0.3521], ["H", 0.3333, 0.5, 0.3521], ["H", 0.5, 0.8333, 0.3521], ["H", 0.6667, 0.6667, 0.3521], ["H", 0.6667, 0.1667, 0.3521], ["H", 0.8333, 0.5, 0.3521], ["H", 0.0, 0.8333, 0.3521], ["H", 1.0, 0.3333, 0.3521], ["Ga", 0.0021, 0.5016, 0.9997], ["Ga", 0.166, 0.8356, 0.9999], ["Ga", 0.9943, 0.9934, 0.0001], ["Ga", 0.1782, 0.3383, 0.9991], ["Ga", 0.3395, 0.6662, 0.9997], ["Ga", 0.3316, 0.1647, 0.9997], ["Ga", 0.5074, 0.5043, 0.0], ["Ga", 0.668, 0.8377, 0.9992], ["Ga", 0.4941, 0.9946, 0.0002], ["Ga", 0.6652, 0.328, 0.0013], ["Ga", 0.837, 0.6623, 0.0009], ["Ga", 0.8402, 0.1688, 0.0], ["N", 0.1701, 0.6683, 0.0128], ["N", 0.3323, 0.0008, 0.0147], ["N", 0.1637, 0.1648, 0.0132], ["N", 0.3399, 0.5016, 0.0148], ["N", 0.5013, 0.8324, 0.0147], ["N", 0.499, 0.3321, 0.0133], ["N", 0.673, 0.6714, 0.0137], ["N", 0.8348, 0.0011, 0.0146], ["N", 0.6671, 0.1619, 0.0136], ["N", 0.8334, 0.4948, 0.0149], ["N", 0.9994, 0.8305, 0.0149], ["N", 0.0081, 0.3371, 0.0132], ["Ga", 0.1674, 0.6671, 0.0564], ["Ga", 0.3333, 0.0002, 0.0572], ["Ga", 0.166, 0.1665, 0.0566], ["Ga", 0.3341, 0.5003, 0.0572], ["Ga", 0.5004, 0.8331, 0.0571], ["Ga", 0.4995, 0.3332, 0.0568], ["Ga", 0.6677, 0.6679, 0.0568], ["Ga", 0.8335, 0.9999, 0.0571], ["Ga", 0.6667, 0.1655, 0.0568], ["Ga", 0.8337, 0.4995, 0.0574], ["Ga", 0.0001, 0.8331, 0.0574], ["Ga", 0.0015, 0.334, 0.0566], ["N", 0.0, 0.5, 0.0712], ["N", 0.1667, 0.8333, 0.0712], ["N", 0.0, 0.0, 0.0712], ["N", 0.1667, 0.3333, 0.0712], ["N", 0.3333, 0.6667, 0.0712], ["N", 0.3333, 0.1667, 0.0712], ["N", 0.5, 0.5, 0.0712], ["N", 0.6667, 0.8333, 0.0712], ["N", 0.5, 0.0, 0.0712], ["N", 0.6667, 0.3333, 0.0712], ["N", 0.8333, 0.6667, 0.0712], ["N", 0.8333, 0.1667, 0.0712], ["Ga", 0.0, 0.5, 0.1143], ["Ga", 0.1667, 0.8333, 0.1143], ["Ga", 0.0, 0.0, 0.1143], ["Ga", 0.1667, 0.3333, 0.1143], ["Ga", 0.3333, 0.6667, 0.1143], ["Ga", 0.3333, 0.1667, 0.1143], ["Ga", 0.5, 0.5, 0.1143], ["Ga", 0.6667, 0.8333, 0.1143], ["Ga", 0.5, 0.0, 0.1143], ["Ga", 0.6667, 0.3333, 0.1143], ["Ga", 0.8333, 0.6667, 0.1143], ["Ga", 0.8333, 0.1667, 0.1143], ["N", 0.1667, 0.6667, 0.1283], ["N", 0.3333, 1.0, 0.1283], ["N", 0.1667, 0.1667, 0.1283], ["N", 0.3333, 0.5, 0.1283], ["N", 0.5, 0.8333, 0.1283], ["N", 0.5, 0.3333, 0.1283], ["N", 0.6667, 0.6667, 0.1283], ["N", 0.8333, 1.0, 0.1283], ["N", 0.6667, 0.1667, 0.1283], ["N", 0.8333, 0.5, 0.1283], ["N", 0.0, 0.8333, 0.1283], ["N", 1.0, 0.3333, 0.1283], ["Ga", 0.1667, 0.6667, 0.1714], ["Ga", 0.3333, 1.0, 0.1714], ["Ga", 0.1667, 0.1667, 0.1714], ["Ga", 0.3333, 0.5, 0.1714], ["Ga", 0.5, 0.8333, 0.1714], ["Ga", 0.5, 0.3333, 0.1714], ["Ga", 0.6667, 0.6667, 0.1714], ["Ga", 0.8333, 1.0, 0.1714], ["Ga", 0.6667, 0.1667, 0.1714], ["Ga", 0.8333, 0.5, 0.1714], ["Ga", 0.0, 0.8333, 0.1714], ["Ga", 1.0, 0.3333, 0.1714], ["N", 0.0, 0.5, 0.1855], ["N", 0.1667, 0.8333, 0.1855], ["N", 0.0, 0.0, 0.1855], ["N", 0.1667, 0.3333, 0.1855], ["N", 0.3333, 0.6667, 0.1855], ["N", 0.3333, 0.1667, 0.1855], ["N", 0.5, 0.5, 0.1855], ["N", 0.6667, 0.8333, 0.1855], ["N", 0.5, 0.0, 0.1855], ["N", 0.6667, 0.3333, 0.1855], ["N", 0.8333, 0.6667, 0.1855], ["N", 0.8333, 0.1667, 0.1855], ["Ga", 0.0, 0.5, 0.2285], ["Ga", 0.1667, 0.8333, 0.2285], ["Ga", 0.0, 0.0, 0.2285], ["Ga", 0.1667, 0.3333, 0.2285], ["Ga", 0.3333, 0.6667, 0.2285], ["Ga", 0.3333, 0.1667, 0.2285], ["Ga", 0.5, 0.5, 0.2285], ["Ga", 0.6667, 0.8333, 0.2285], ["Ga", 0.5, 0.0, 0.2285], ["Ga", 0.6667, 0.3333, 0.2285], ["Ga", 0.8333, 0.6667, 0.2285], ["Ga", 0.8333, 0.1667, 0.2285], ["N", 0.1667, 0.6667, 0.2426], ["N", 0.3333, 1.0, 0.2426], ["N", 0.1667, 0.1667, 0.2426], ["N", 0.3333, 0.5, 0.2426], ["N", 0.5, 0.8333, 0.2426], ["N", 0.5, 0.3333, 0.2426], ["N", 0.6667, 0.6667, 0.2426], ["N", 0.8333, 1.0, 0.2426], ["N", 0.6667, 0.1667, 0.2426], ["N", 0.8333, 0.5, 0.2426], ["N", 0.0, 0.8333, 0.2426], ["N", 1.0, 0.3333, 0.2426], ["H", 0.3333, 1.0, 0.265], ["H", 0.1667, 0.1667, 0.265], ["H", 0.3333, 0.5, 0.265], ["H", 0.5, 0.8333, 0.265], ["H", 0.6667, 0.6667, 0.265], ["H", 0.6667, 0.1667, 0.265], ["H", 0.8333, 0.5, 0.265], ["H", 0.0, 0.8333, 0.265], ["H", 1.0, 0.3333, 0.265], ["O", 0.2042, 0.9407, 0.9044], ["O", 0.0089, 0.0869, 0.8493], ["Y", 0.9846, 0.3162, 0.6815], ["O", 0.398, 0.2163, 0.8589], ["Y", 0.9999, 0.2466, 0.7561], ["O", 0.5402, 0.6803, 0.9122], ["O", 0.1145, 0.1325, 0.9129], ["O", 0.4733, 0.6613, 0.715], ["O", 0.4178, 0.2104, 0.76], ["O", 0.6626, 0.2277, 0.7865], ["Y", 0.8514, 0.4697, 0.8062], ["Y", 0.6533, 0.3023, 0.743], ["O", 0.5433, 0.9743, 0.7183], ["O", 0.6497, 0.4087, 0.8301], ["Y", 0.3663, 0.0019, 0.8689], ["O", 0.2011, 0.0353, 0.7103], ["O", 0.7531, 0.0044, 0.8947], ["Y", 0.0038, 0.8427, 0.6879], ["O", 0.8356, 0.6754, 0.6588], ["Y", 0.9977, 0.9885, 0.8059], ["O", 0.9443, 0.6104, 0.8515], ["O", 0.2405, 0.5381, 0.9096], ["Ta", 0.2451, 0.0399, 0.758], ["O", 0.454, 0.0131, 0.8237], ["O", 0.8201, 0.3143, 0.709], ["O", 0.3363, 0.1773, 0.6571], ["Y", 0.3608, 0.9684, 0.691], ["O", 0.4992, 0.19, 0.7042], ["O", 0.0338, 0.1735, 0.7095], ["Ta", 0.8065, 0.4571, 0.9375], ["O", 0.4609, 0.5819, 0.798], ["Ta", 0.6291, 0.7373, 0.8137], ["Y", 0.5822, 0.4577, 0.871], ["O", 0.9742, 0.6647, 0.7171], ["Ta", 0.2596, 0.4968, 0.8055], ["O", 0.8337, 0.631, 0.9605], ["O", 0.2179, 0.3746, 0.9584], ["O", 0.9488, 0.4003, 0.7674], ["Y", 0.0278, 0.3402, 0.9341], ["O", 0.2961, 0.9033, 0.7577], ["Y", 0.6606, 0.0312, 0.9373], ["O", 0.0429, 0.9598, 0.759], ["Y", 0.8644, 0.7184, 0.7551], ["O", 0.5247, 0.5337, 0.9598], ["O", 0.9851, 0.4933, 0.9584], ["Y", 0.8397, 0.4979, 0.6839], ["O", 0.2301, 0.0578, 0.7993], ["O", 0.6511, 0.3442, 0.6553], ["O", 0.997, 0.4897, 0.6567], ["Ta", 0.0243, 0.7604, 0.878], ["O", 0.0313, 0.2978, 0.8842], ["O", 0.2622, 0.432, 0.8439], ["O", 0.8032, 0.772, 0.7998], ["Y", 0.6818, 0.0614, 0.8066], ["Y", 0.529, 0.7973, 0.8755], ["Ta", 0.3029, 0.5997, 0.6959], ["O", 0.1886, 0.3409, 0.7821], ["O", 0.8414, 0.3438, 0.9125], ["Y", 0.2247, 0.7881, 0.8116], ["O", 0.2776, 0.6561, 0.7774], ["O", 0.8326, 0.1586, 0.6541], ["O", 0.1499, 0.8821, 0.8476], ["Y", 0.2248, 0.2514, 0.8746], ["O", 0.1615, 0.3089, 0.6573], ["O", 0.9019, 0.8055, 0.896], ["Y", 0.1354, 0.5367, 0.8682], ["O", 0.3399, 0.3305, 0.7013], ["Y", 0.0861, 0.5998, 0.7484], ["O", 0.0941, 0.6689, 0.9013], ["Y", 0.4773, 0.2196, 0.8102], ["O", 0.507, 0.9939, 0.6566], ["O", 0.1457, 0.4596, 0.7157], ["O", 0.6662, 0.3208, 0.9601], ["Y", 0.6477, 0.6686, 0.6864], ["Ta", 0.8852, 0.1324, 0.8682], ["O", 0.7242, 0.5211, 0.9087], ["O", 0.2764, 0.7387, 0.711], ["O", 0.6627, 0.8319, 0.6574], ["Ta", 0.1468, 0.0153, 0.9378], ["O", 0.6831, 0.8658, 0.959], ["Ta", 0.5002, 0.3299, 0.681], ["O", 0.5961, 0.853, 0.7846], ["O", 0.6808, 0.9017, 0.838], ["O", 0.9777, 0.9516, 0.9594], ["O", 0.3508, 0.6624, 0.9591], ["O", 0.296, 0.1458, 0.9594], ["Y", 0.2886, 0.7933, 0.9336], ["O", 0.3232, 0.7397, 0.8518], ["O", 0.5862, 0.6427, 0.8507], ["O", 0.3234, 0.6329, 0.6563], ["Y", 0.749, 0.7365, 0.9339], ["O", 0.8096, 0.2035, 0.8425], ["O", 0.1768, 0.8476, 0.6602], ["Y", 0.4539, 0.811, 0.7495], ["O", 0.0251, 0.6932, 0.7842], ["O", 0.0409, 0.0233, 0.6587], ["Ta", 0.3831, 0.5225, 0.9331], ["O", 0.393, 0.4027, 0.9028], ["O", 0.4682, 0.9292, 0.9009], ["Ta", 0.1761, 0.1782, 0.6853], ["O", 0.8575, 0.1762, 0.9595], ["O", 0.8879, 0.0891, 0.7877], ["O", 0.6434, 0.471, 0.7059], ["O", 0.4701, 0.9701, 0.9604], ["O", 0.1086, 0.5275, 0.8193], ["O", 0.162, 0.8526, 0.9595], ["Y", 0.6769, 0.0064, 0.6818], ["O", 0.8159, 0.8006, 0.7144], ["O", 0.5053, 0.489, 0.6565], ["O", 0.7503, 0.5007, 0.7661]]}, "structure_after_r2scan": {"lattice_angstrom": [[9.567, 5.524, 0.0], [-9.567, 5.524, 0.0], [0.0, 0.0, 45.462]], "sites_fractional": [["Ga", 0.0015, 0.5019, 0.6167], ["Ga", 0.1664, 0.8343, 0.6205], ["Ga", 0.0026, 0.0024, 0.618], ["Ga", 0.1678, 0.3321, 0.6165], ["Ga", 0.3325, 0.6655, 0.6163], ["Ga", 0.3318, 0.1652, 0.6159], ["Ga", 0.4989, 0.4984, 0.6161], ["Ga", 0.6656, 0.834, 0.6176], ["Ga", 0.499, 0.9993, 0.6167], ["Ga", 0.6644, 0.333, 0.6151], ["Ga", 0.8319, 0.6685, 0.618], ["Ga", 0.8319, 0.1648, 0.6145], ["N", 0.1674, 0.6697, 0.6037], ["N", 0.3315, 0.9984, 0.6035], ["N", 0.1665, 0.1663, 0.6025], ["N", 0.3324, 0.4989, 0.6028], ["N", 0.499, 0.8323, 0.6029], ["N", 0.4971, 0.3317, 0.6018], ["N", 0.6659, 0.6673, 0.6033], ["N", 0.8347, 0.9975, 0.603], ["N", 0.665, 0.1664, 0.6022], ["N", 0.8336, 0.5023, 0.6033], ["N", 0.0003, 0.8341, 0.6043], ["N", 0.0017, 0.3344, 0.6028], ["Ga", 0.1669, 0.668, 0.5606], ["Ga", 0.3326, 0.9992, 0.5605], ["Ga", 0.1664, 0.1664, 0.5598], ["Ga", 0.3332, 0.4998, 0.5599], ["Ga", 0.5001, 0.8333, 0.5601], ["Ga", 0.4993, 0.333, 0.5595], ["Ga", 0.667, 0.6671, 0.5603], ["Ga", 0.8338, 0.9989, 0.5601], ["Ga", 0.6659, 0.1664, 0.5596], ["Ga", 0.8337, 0.501, 0.5602], ["Ga", 0.0005, 0.8335, 0.561], ["Ga", 0.0007, 0.334, 0.5599], ["N", 0.0, 0.5, 0.546], ["N", 0.1667, 0.8333, 0.546], ["N", 0.0, 0.0, 0.546], ["N", 0.1667, 0.3333, 0.546], ["N", 0.3333, 0.6667, 0.546], ["N", 0.3333, 0.1667, 0.546], ["N", 0.5, 0.5, 0.546], ["N", 0.6667, 0.8333, 0.546], ["N", 0.5, 0.0, 0.546], ["N", 0.6667, 0.3333, 0.546], ["N", 0.8333, 0.6667, 0.546], ["N", 0.8333, 0.1667, 0.546], ["Ga", 0.0, 0.5, 0.5029], ["Ga", 0.1667, 0.8333, 0.5029], ["Ga", 0.0, 0.0, 0.5029], ["Ga", 0.1667, 0.3333, 0.5029], ["Ga", 0.3333, 0.6667, 0.5029], ["Ga", 0.3333, 0.1667, 0.5029], ["Ga", 0.5, 0.5, 0.5029], ["Ga", 0.6667, 0.8333, 0.5029], ["Ga", 0.5, 0.0, 0.5029], ["Ga", 0.6667, 0.3333, 0.5029], ["Ga", 0.8333, 0.6667, 0.5029], ["Ga", 0.8333, 0.1667, 0.5029], ["N", 0.1667, 0.6667, 0.4888], ["N", 0.3333, 1.0, 0.4888], ["N", 0.1667, 0.1667, 0.4888], ["N", 0.3333, 0.5, 0.4888], ["N", 0.5, 0.8333, 0.4888], ["N", 0.5, 0.3333, 0.4888], ["N", 0.6667, 0.6667, 0.4888], ["N", 0.8333, 1.0, 0.4888], ["N", 0.6667, 0.1667, 0.4888], ["N", 0.8333, 0.5, 0.4888], ["N", 0.0, 0.8333, 0.4888], ["N", 1.0, 0.3333, 0.4888], ["Ga", 0.1667, 0.6667, 0.4458], ["Ga", 0.3333, 1.0, 0.4458], ["Ga", 0.1667, 0.1667, 0.4458], ["Ga", 0.3333, 0.5, 0.4458], ["Ga", 0.5, 0.8333, 0.4458], ["Ga", 0.5, 0.3333, 0.4458], ["Ga", 0.6667, 0.6667, 0.4458], ["Ga", 0.8333, 1.0, 0.4458], ["Ga", 0.6667, 0.1667, 0.4458], ["Ga", 0.8333, 0.5, 0.4458], ["Ga", 0.0, 0.8333, 0.4458], ["Ga", 1.0, 0.3333, 0.4458], ["N", 0.0, 0.5, 0.4317], ["N", 0.1667, 0.8333, 0.4317], ["N", 0.0, 0.0, 0.4317], ["N", 0.1667, 0.3333, 0.4317], ["N", 0.3333, 0.6667, 0.4317], ["N", 0.3333, 0.1667, 0.4317], ["N", 0.5, 0.5, 0.4317], ["N", 0.6667, 0.8333, 0.4317], ["N", 0.5, 0.0, 0.4317], ["N", 0.6667, 0.3333, 0.4317], ["N", 0.8333, 0.6667, 0.4317], ["N", 0.8333, 0.1667, 0.4317], ["Ga", 0.0, 0.5, 0.3887], ["Ga", 0.1667, 0.8333, 0.3887], ["Ga", 0.0, 0.0, 0.3887], ["Ga", 0.1667, 0.3333, 0.3887], ["Ga", 0.3333, 0.6667, 0.3887], ["Ga", 0.3333, 0.1667, 0.3887], ["Ga", 0.5, 0.5, 0.3887], ["Ga", 0.6667, 0.8333, 0.3887], ["Ga", 0.5, 0.0, 0.3887], ["Ga", 0.6667, 0.3333, 0.3887], ["Ga", 0.8333, 0.6667, 0.3887], ["Ga", 0.8333, 0.1667, 0.3887], ["N", 0.1667, 0.6667, 0.3746], ["N", 0.3333, 1.0, 0.3746], ["N", 0.1667, 0.1667, 0.3746], ["N", 0.3333, 0.5, 0.3746], ["N", 0.5, 0.8333, 0.3746], ["N", 0.5, 0.3333, 0.3746], ["N", 0.6667, 0.6667, 0.3746], ["N", 0.8333, 1.0, 0.3746], ["N", 0.6667, 0.1667, 0.3746], ["N", 0.8333, 0.5, 0.3746], ["N", 0.0, 0.8333, 0.3746], ["N", 1.0, 0.3333, 0.3746], ["H", 0.3333, 1.0, 0.3521], ["H", 0.1667, 0.1667, 0.3521], ["H", 0.3333, 0.5, 0.3521], ["H", 0.5, 0.8333, 0.3521], ["H", 0.6667, 0.6667, 0.3521], ["H", 0.6667, 0.1667, 0.3521], ["H", 0.8333, 0.5, 0.3521], ["H", 0.0, 0.8333, 0.3521], ["H", 1.0, 0.3333, 0.3521], ["Ga", 0.0012, 0.5015, 0.0], ["Ga", 0.1648, 0.8374, 0.0004], ["Ga", 0.9948, 0.9961, 0.0016], ["Ga", 0.1756, 0.3387, 1.0], ["Ga", 0.3372, 0.6669, 0.9993], ["Ga", 0.3315, 0.1664, 0.0004], ["Ga", 0.5046, 0.5045, 0.9995], ["Ga", 0.6678, 0.8361, 0.0003], ["Ga", 0.4933, 0.9956, 0.0007], ["Ga", 0.6664, 0.33, 0.9998], ["Ga", 0.8367, 0.6641, 0.0006], ["Ga", 0.8358, 0.168, 0.9996], ["N", 0.1689, 0.6696, 0.013], ["N", 0.3317, 0.002, 0.015], ["N", 0.1644, 0.1668, 0.014], ["N", 0.3388, 0.503, 0.0148], ["N", 0.5002, 0.8322, 0.0147], ["N", 0.5008, 0.3341, 0.0128], ["N", 0.6715, 0.6695, 0.0138], ["N", 0.8332, 0.0023, 0.0149], ["N", 0.6654, 0.1639, 0.0135], ["N", 0.8323, 0.4961, 0.0146], ["N", 0.998, 0.831, 0.0153], ["N", 0.0047, 0.3353, 0.0133], ["Ga", 0.1674, 0.6672, 0.0564], ["Ga", 0.3332, 0.0002, 0.0574], ["Ga", 0.1663, 0.167, 0.057], ["Ga", 0.3342, 0.5008, 0.0572], ["Ga", 0.4999, 0.8329, 0.0571], ["Ga", 0.5002, 0.3337, 0.0565], ["Ga", 0.6675, 0.6673, 0.0568], ["Ga", 0.8331, 0.0004, 0.0573], ["Ga", 0.6665, 0.1661, 0.0567], ["Ga", 0.8332, 0.4995, 0.0572], ["Ga", 0.9997, 0.8327, 0.0576], ["Ga", 0.0007, 0.3335, 0.0566], ["N", 0.0, 0.5, 0.0712], ["N", 0.1667, 0.8333, 0.0712], ["N", 0.0, 0.0, 0.0712], ["N", 0.1667, 0.3333, 0.0712], ["N", 0.3333, 0.6667, 0.0712], ["N", 0.3333, 0.1667, 0.0712], ["N", 0.5, 0.5, 0.0712], ["N", 0.6667, 0.8333, 0.0712], ["N", 0.5, 0.0, 0.0712], ["N", 0.6667, 0.3333, 0.0712], ["N", 0.8333, 0.6667, 0.0712], ["N", 0.8333, 0.1667, 0.0712], ["Ga", 0.0, 0.5, 0.1143], ["Ga", 0.1667, 0.8333, 0.1143], ["Ga", 0.0, 0.0, 0.1143], ["Ga", 0.1667, 0.3333, 0.1143], ["Ga", 0.3333, 0.6667, 0.1143], ["Ga", 0.3333, 0.1667, 0.1143], ["Ga", 0.5, 0.5, 0.1143], ["Ga", 0.6667, 0.8333, 0.1143], ["Ga", 0.5, 0.0, 0.1143], ["Ga", 0.6667, 0.3333, 0.1143], ["Ga", 0.8333, 0.6667, 0.1143], ["Ga", 0.8333, 0.1667, 0.1143], ["N", 0.1667, 0.6667, 0.1283], ["N", 0.3333, 1.0, 0.1283], ["N", 0.1667, 0.1667, 0.1283], ["N", 0.3333, 0.5, 0.1283], ["N", 0.5, 0.8333, 0.1283], ["N", 0.5, 0.3333, 0.1283], ["N", 0.6667, 0.6667, 0.1283], ["N", 0.8333, 1.0, 0.1283], ["N", 0.6667, 0.1667, 0.1283], ["N", 0.8333, 0.5, 0.1283], ["N", 0.0, 0.8333, 0.1283], ["N", 1.0, 0.3333, 0.1283], ["Ga", 0.1667, 0.6667, 0.1714], ["Ga", 0.3333, 1.0, 0.1714], ["Ga", 0.1667, 0.1667, 0.1714], ["Ga", 0.3333, 0.5, 0.1714], ["Ga", 0.5, 0.8333, 0.1714], ["Ga", 0.5, 0.3333, 0.1714], ["Ga", 0.6667, 0.6667, 0.1714], ["Ga", 0.8333, 1.0, 0.1714], ["Ga", 0.6667, 0.1667, 0.1714], ["Ga", 0.8333, 0.5, 0.1714], ["Ga", 0.0, 0.8333, 0.1714], ["Ga", 1.0, 0.3333, 0.1714], ["N", 0.0, 0.5, 0.1855], ["N", 0.1667, 0.8333, 0.1855], ["N", 0.0, 0.0, 0.1855], ["N", 0.1667, 0.3333, 0.1855], ["N", 0.3333, 0.6667, 0.1855], ["N", 0.3333, 0.1667, 0.1855], ["N", 0.5, 0.5, 0.1855], ["N", 0.6667, 0.8333, 0.1855], ["N", 0.5, 0.0, 0.1855], ["N", 0.6667, 0.3333, 0.1855], ["N", 0.8333, 0.6667, 0.1855], ["N", 0.8333, 0.1667, 0.1855], ["Ga", 0.0, 0.5, 0.2285], ["Ga", 0.1667, 0.8333, 0.2285], ["Ga", 0.0, 0.0, 0.2285], ["Ga", 0.1667, 0.3333, 0.2285], ["Ga", 0.3333, 0.6667, 0.2285], ["Ga", 0.3333, 0.1667, 0.2285], ["Ga", 0.5, 0.5, 0.2285], ["Ga", 0.6667, 0.8333, 0.2285], ["Ga", 0.5, 0.0, 0.2285], ["Ga", 0.6667, 0.3333, 0.2285], ["Ga", 0.8333, 0.6667, 0.2285], ["Ga", 0.8333, 0.1667, 0.2285], ["N", 0.1667, 0.6667, 0.2426], ["N", 0.3333, 1.0, 0.2426], ["N", 0.1667, 0.1667, 0.2426], ["N", 0.3333, 0.5, 0.2426], ["N", 0.5, 0.8333, 0.2426], ["N", 0.5, 0.3333, 0.2426], ["N", 0.6667, 0.6667, 0.2426], ["N", 0.8333, 1.0, 0.2426], ["N", 0.6667, 0.1667, 0.2426], ["N", 0.8333, 0.5, 0.2426], ["N", 0.0, 0.8333, 0.2426], ["N", 1.0, 0.3333, 0.2426], ["H", 0.3333, 1.0, 0.265], ["H", 0.1667, 0.1667, 0.265], ["H", 0.3333, 0.5, 0.265], ["H", 0.5, 0.8333, 0.265], ["H", 0.6667, 0.6667, 0.265], ["H", 0.6667, 0.1667, 0.265], ["H", 0.8333, 0.5, 0.265], ["H", 0.0, 0.8333, 0.265], ["H", 1.0, 0.3333, 0.265], ["O", 0.2017, 0.9547, 0.9051], ["O", 0.9956, 0.0687, 0.8487], ["Y", 0.9787, 0.3143, 0.6805], ["O", 0.3908, 0.2292, 0.8588], ["Y", 0.988, 0.2597, 0.7541], ["O", 0.5186, 0.6807, 0.9125], ["O", 0.1116, 0.1478, 0.9165], ["O", 0.4576, 0.6588, 0.716], ["O", 0.4132, 0.2027, 0.7592], ["O", 0.6566, 0.2369, 0.7872], ["Y", 0.8343, 0.4643, 0.8048], ["Y", 0.6473, 0.304, 0.7428], ["O", 0.5304, 0.9697, 0.7196], ["O", 0.6437, 0.4125, 0.8314], ["Y", 0.3737, 0.0267, 0.8694], ["O", 0.1943, 0.0349, 0.7105], ["O", 0.74, 0.9858, 0.8957], ["Y", 0.9921, 0.8425, 0.6888], ["O", 0.8284, 0.675, 0.6593], ["Y", 0.9836, 1.0, 0.8024], ["O", 0.9712, 0.6368, 0.851], ["O", 0.211, 0.5086, 0.9097], ["Ta", 0.2348, 0.0379, 0.7584], ["O", 0.4625, 0.0368, 0.8266], ["O", 0.8126, 0.3055, 0.7083], ["O", 0.3321, 0.1743, 0.6573], ["Y", 0.352, 0.9691, 0.6906], ["O", 0.4971, 0.1899, 0.7037], ["O", 0.0314, 0.1762, 0.7096], ["Ta", 0.8165, 0.4724, 0.9368], ["O", 0.443, 0.5838, 0.8009], ["Ta", 0.6169, 0.7401, 0.8139], ["Y", 0.5687, 0.4582, 0.8712], ["O", 0.9583, 0.6619, 0.7175], ["Ta", 0.2383, 0.4957, 0.8082], ["O", 0.8349, 0.638, 0.9598], ["O", 0.2087, 0.3733, 0.9596], ["O", 0.9275, 0.4061, 0.7649], ["Y", 0.0185, 0.3245, 0.9335], ["O", 0.2777, 0.8964, 0.7601], ["Y", 0.649, 0.0078, 0.9374], ["O", 0.0304, 0.9477, 0.7582], ["Y", 0.844, 0.7121, 0.755], ["O", 0.5125, 0.531, 0.9594], ["O", 0.9824, 0.4897, 0.9595], ["Y", 0.8333, 0.4969, 0.6837], ["O", 0.2174, 0.0771, 0.7983], ["O", 0.6483, 0.3444, 0.6552], ["O", 0.9946, 0.4922, 0.6571], ["Ta", 0.0381, 0.7824, 0.8798], ["O", 0.9998, 0.2655, 0.8842], ["O", 0.2345, 0.4181, 0.8454], ["O", 0.7893, 0.7771, 0.7989], ["Y", 0.6673, 0.0663, 0.8068], ["Y", 0.5014, 0.785, 0.874], ["Ta", 0.2906, 0.6018, 0.6962], ["O", 0.1687, 0.346, 0.783], ["O", 0.8844, 0.3996, 0.9076], ["Y", 0.175, 0.753, 0.8164], ["O", 0.2547, 0.6532, 0.7803], ["O", 0.825, 0.1544, 0.6543], ["O", 0.1645, 0.9016, 0.8493], ["Y", 0.2066, 0.2472, 0.8749], ["O", 0.1601, 0.3118, 0.6577], ["O", 0.9045, 0.8103, 0.898], ["Y", 0.0853, 0.5094, 0.8711], ["O", 0.3363, 0.3281, 0.7016], ["Y", 0.0772, 0.6077, 0.7484], ["O", 0.1009, 0.6834, 0.9024], ["Y", 0.4692, 0.2294, 0.8097], ["O", 0.5004, 0.9939, 0.657], ["O", 0.1336, 0.4608, 0.7162], ["O", 0.6788, 0.3275, 0.9583], ["Y", 0.6348, 0.6678, 0.6864], ["Ta", 0.8598, 0.1026, 0.8662], ["O", 0.7126, 0.5219, 0.9093], ["O", 0.2632, 0.7399, 0.712], ["O", 0.6587, 0.8361, 0.6582], ["Ta", 0.1456, 0.0257, 0.9394], ["O", 0.6789, 0.8539, 0.9602], ["Ta", 0.4958, 0.3291, 0.6807], ["O", 0.5778, 0.8543, 0.7863], ["O", 0.6747, 0.9071, 0.839], ["O", 0.9811, 0.9637, 0.9614], ["O", 0.3385, 0.6611, 0.9587], ["O", 0.2994, 0.1524, 0.9602], ["Y", 0.2846, 0.8004, 0.9343], ["O", 0.2992, 0.7054, 0.8492], ["O", 0.5817, 0.6484, 0.8515], ["O", 0.323, 0.6406, 0.6568], ["Y", 0.7301, 0.7244, 0.932], ["O", 0.7931, 0.1947, 0.8437], ["O", 0.1668, 0.8459, 0.6607], ["Y", 0.4339, 0.8087, 0.7513], ["O", 0.998, 0.6809, 0.7846], ["O", 0.0352, 0.0235, 0.659], ["Ta", 0.3663, 0.5159, 0.9329], ["O", 0.3832, 0.4006, 0.9033], ["O", 0.4554, 0.925, 0.9003], ["Ta", 0.1714, 0.178, 0.6854], ["O", 0.8386, 0.1694, 0.9589], ["O", 0.8733, 0.0983, 0.7852], ["O", 0.6376, 0.4712, 0.7058], ["O", 0.4669, 0.969, 0.961], ["O", 0.0713, 0.5044, 0.8206], ["O", 0.1603, 0.8602, 0.9603], ["Y", 0.6684, 0.0097, 0.6832], ["O", 0.8021, 0.7998, 0.7144], ["O", 0.4998, 0.4877, 0.6564], ["O", 0.7217, 0.4972, 0.7669]]}, "definitions": "The barrier for holes is the channel's valence edge less the insulator's, and that for electrons is the insulator's conduction edge less the channel's. By our own rule, the glass's valence edge passes over one filled level for every 20 anions, which in oxides usually puts it 0.2 to 0.7 eV under the highest, and with nitrogen can put it further. Its conduction edge passes over up to as many empty levels that are spread over fewer than ten atoms.", "run_times": ["r²SCAN and HSE06 on the channel's crystal (4 atoms): 11 s on 16 vCPUs (Intel Xeon).", "melt, quench and vibrations of the glass with PET-MAD, 6 runs (101 atoms): 1,270 to 1,423 s each on 4 vCPUs (AMD EPYC).", "r²SCAN relaxation of the glass in the DFT code, 6 runs (101 atoms): 115 to 1,038 s each on 16 vCPUs (AMD EPYC, Intel Xeon).", "levels of the glass in the DFT code, once with HSE06 and twice with dielectric-dependent PBE0, 6 runs (101 atoms): 307 to 433 s each on 16 vCPUs (Intel Xeon).", "melt and quench of the insulator on the channel with PET-MAD, 10 runs (278 atoms): 794 to 2,081 s each on 16 vCPUs (AMD EPYC, Intel Xeon).", "r²SCAN relaxation of the stack in the DFT code, 10 runs (368 atoms): 452 to 675 s each on 16 vCPUs (AMD EPYC, Intel Xeon)."]}